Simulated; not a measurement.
{"material": "amorphous SiO₂/largely crystalline HfO₂ with an oxide layer of 50% Mo and 50% P", "family": "dipole layers between amorphous silica and largely crystalline hafnia", "design": {"dopant": "Mo", "codopant": "P", "share": 50}, "added_cations_1e14_per_cm2": {"Mo": 3.63, "P": 3.63}, "method": "Learned potentials made this structure. NEP89 quenched the two films, and PET-MAD relaxed them, and then, with every mass set to 25 u, melted the middle of the stack at 5000 K, held it at 3200 K for 4.5 ps, cooled it to 1400 K in 9 ps and then to 100 K, and relaxed it. r²SCAN at 500 eV (PAW, Γ point, dipole correction) then relaxed it for up to 12 steps, towards 0.12 eV/Å. Atoms tagged 0 stayed where the potentials put them, and those tagged 2 moved as one body. The undoped stacks' and crystalline oxides' values were calculated beforehand in the DFT code, with the same PAW files. A threshold shift is the vacuum step of a blank, which is the same stack with a layer of HfO₂, less this stack's. In trials with P alone, no chain of bonds joined the silica to the hafnia in 3 of 16 cells. The shift of such a cell is that of two separate faces with the oxide between them, and not of a bonded gate stack.", "check_against_measurements": "This method missed its check: for six elements, differences between mean shifts were 0.32 V off, where 0.25 was allowed and predicting no change gives 0.44. That supports a large change's direction, and not its size. The other quantities are unchecked. No measured shift was compared for Mo. No measured shift was compared for P.", "limits": "There is no silicon channel, gate metal or fixed charge, and the layer was put at the interface by hand. The potentials have no explicit long-range electrostatics. PET-MAD's energies favour large dipoles more than r²SCAN's do, so it probably exaggerates differences between layers. The slab's free faces can set its gap. The melt's height is fixed by an assumed volume for each oxide, which the added thickness mostly repeats.", "note": "This is one small glass. Its step scatters from glass to glass by 0.6 to 1.2 V, depending on the layer, so only the mean of many is a prediction. A state's shares are as the DFT code divides it among the atoms, and another division would give other shares.", "zero_of_the_shifts": "The blank only adds HfO₂ to HfO₂, which should shift nothing, yet its vacuum step lies 0.26 ± 0.05 V from that of the stack with no layer, for an unknown cause. So the zero of these shifts is unsure by about that much, and those from the blank were mostly more negative than the measured ones.", "threshold_shift_of_all_cells_V": {"mean": -0.335, "standard_error": 0.084, "cells": 124, "mean_from_the_stack_with_no_layer": -0.061}, "r2SCAN": {"vacuum_step_hafnia_less_silica_eV": -0.766, "slab_gap_eV": 1.761, "highest_filled_state_shares": {"Si": 0.0, "O": 0.94, "Hf": 0.01, "Mo": 0.01, "P": 0.04}, "lowest_empty_state_shares": {"Si": 0.0, "O": 0.38, "Hf": 0.02, "Mo": 0.59, "P": 0.01}, "threshold_shift_V": -0.714, "largest_force_left_eV_per_angstrom": 0.108, "dopants": {"Mo": {"effective_coordination_number": 3.96, "oxygen_bond_angstrom": 1.79, "share_of_its_oxygens_on_Si": 0.12, "share_of_its_oxygens_on_Hf": 0.24}, "P": {"effective_coordination_number": 3.86, "oxygen_bond_angstrom": 1.539, "share_of_its_oxygens_on_Si": 0.2, "share_of_its_oxygens_on_Hf": 0.33}}, "Si_O_Si_bridges": 46, "oxygens_on_one_Si": 5, "O_O_bonds": 0}, "structure_from_the_learned_potentials": {"cell_angstrom": [10.5, 10.5, 31.0], "elements": "Si O Si O O O O O O Si O O Si O O O Si O O O Si O O O Si O O O O O Si O Si Si Si Si Si Si O O O O O Si Si O O O Si O O Si O Si Si O O Si O Si O O O O Si O O O O O Si O O Hf O O O O O O O O Hf Hf O Hf O O Hf O O O O O O O O O Hf Hf Hf Hf Hf Hf Hf O Hf O O O O O Hf Hf Hf Hf O O O Hf O O O Hf O O O Hf O O O O O Hf Hf O O O O Hf O Hf O O O O Mo O O P O O O O O Mo P O Mo O O O Mo O O O P O O O P O O O", "tags": "001010011000010001111111000001010000111000110110110101100110010001101110211221221112112121212112221212111221111211212211222211222212122112121221111111111111111111111111111111", "positions_angstrom": [[4.132, 8.754, 6.171], [2.688, 8.373, 5.47], [10.091, 9.861, 11.826], [7.721, 10.191, 6.533], [8.953, 8.917, 12.488], [3.812, 10.216, 6.779], [1.936, 1.716, 6.29], [4.448, 2.33, 10.497], [3.304, 7.6, 10.406], [5.612, 3.394, 6.883], [0.353, 2.418, 8.38], [10.269, 0.332, 6.886], [8.254, 7.881, 8.707], [9.453, 3.02, 10.524], [8.756, 3.938, 8.142], [3.432, 5.638, 8.59], [9.342, 2.672, 8.973], [2.149, 1.299, 11.086], [7.18, 4.564, 18.099], [7.019, 2.277, 10.736], [3.026, 7.036, 11.947], [3.616, 5.564, 12.02], [5.768, 9.111, 12.87], [1.15, 6.33, 9.911], [0.407, 1.832, 6.841], [3.043, 1.366, 8.559], [9.001, 9.326, 8.69], [4.945, 4.82, 6.46], [0.233, 7.231, 5.791], [0.34, 8.759, 10.851], [9.237, 6.753, 6.23], [1.48, 6.931, 12.397], [8.638, 3.799, 6.515], [2.546, 6.866, 9.215], [3.883, 5.871, 7.035], [1.753, 7.31, 6.317], [0.491, 7.118, 11.152], [4.957, 4.963, 12.771], [4.23, 10.237, 10.73], [9.83, 2.774, 6.014], [2.514, 5.866, 6.139], [5.71, 3.415, 8.488], [6.403, 4.286, 13.622], [2.072, 0.924, 12.667], [7.04, 8.724, 6.314], [5.653, 4.432, 11.282], [0.704, 0.057, 12.813], [8.46, 1.379, 8.495], [5.747, 3.212, 10.183], [9.174, 0.563, 11.205], [4.424, 7.41, 7.06], [8.396, 7.548, 11.779], [5.634, 8.903, 5.509], [6.148, 7.7, 13.685], [8.502, 2.025, 11.362], [9.16, 6.843, 7.852], [8.917, 5.226, 5.802], [3.472, 1.118, 10.136], [7.824, 7.638, 10.25], [3.354, 1.25, 6.991], [6.888, 8.104, 7.835], [9.59, 6.476, 11.598], [7.098, 3.296, 6.218], [4.581, 2.198, 6.479], [8.854, 0.055, 7.645], [3.483, 0.262, 13.108], [3.494, 8.329, 12.746], [1.863, 7.658, 7.936], [7.369, 7.026, 12.867], [2.196, 4.637, 18.014], [4.32, 9.634, 12.282], [8.114, 7.74, 5.567], [9.185, 1.477, 25.476], [6.732, 1.395, 20.247], [5.342, 5.05, 21.697], [6.376, 1.475, 25.526], [9.186, 4.979, 25.474], [0.446, 3.255, 19.915], [1.446, 3.226, 23.715], [3.942, 8.476, 25.477], [5.366, 8.455, 21.579], [0.122, 1.388, 21.532], [1.713, 8.537, 20.053], [10.48, 10.224, 25.103], [8.079, 4.868, 21.739], [4.307, 3.237, 21.479], [3.936, 1.482, 25.472], [3.962, 0.317, 17.796], [7.814, 1.476, 24.003], [8.087, 1.467, 21.83], [3.978, 6.725, 23.517], [2.818, 1.473, 21.859], [9.192, 8.478, 25.477], [8.248, 9.64, 16.37], [2.745, 10.248, 19.97], [3.934, 4.979, 25.478], [6.375, 4.975, 25.528], [3.971, 3.233, 23.517], [6.698, 5.107, 20.147], [5.23, 6.726, 25.103], [6.723, 8.462, 20.013], [2.565, 4.977, 24.001], [9.553, 3.221, 21.384], [9.416, 6.722, 21.335], [4.191, 6.749, 21.415], [6.696, 3.226, 23.714], [10.483, 6.726, 25.099], [9.763, 3.961, 17.454], [0.096, 8.472, 21.265], [9.014, 1.357, 17.659], [0.117, 5.068, 21.56], [9.222, 3.225, 23.52], [1.672, 4.913, 20.12], [1.638, 1.577, 20.096], [7.813, 4.976, 24.003], [4.2, 10.215, 21.433], [9.225, 10.225, 23.519], [1.127, 4.977, 25.524], [8.078, 8.522, 21.812], [9.41, 10.216, 21.328], [1.126, 1.475, 25.53], [6.383, 8.478, 25.529], [6.7, 10.225, 23.711], [5.226, 3.226, 25.101], [5.516, 6.71, 19.786], [5.582, 10.246, 19.897], [6.701, 6.728, 23.716], [5.233, 10.224, 25.101], [1.45, 10.227, 23.715], [3.976, 10.223, 23.52], [7.684, 2.89, 15.854], [9.226, 6.728, 23.517], [0.406, 10.21, 16.64], [2.569, 8.477, 24.003], [2.562, 1.477, 24.004], [5.354, 1.434, 21.75], [2.826, 4.955, 21.863], [1.452, 6.728, 23.709], [2.383, 3.531, 15.772], [10.476, 3.225, 25.103], [5.811, 3.23, 20.062], [7.818, 8.476, 24.004], [1.133, 8.475, 25.526], [2.847, 8.504, 21.875], [8.654, 2.523, 12.922], [8.346, 2.896, 19.678], [8.313, 3.228, 17.78], [1.842, 2.09, 17.879], [5.895, 10.35, 16.051], [2.59, 3.319, 17.415], [10.318, 6.434, 16.807], [0.142, 6.431, 19.415], [9.464, 8.33, 18.291], [8.093, 10.218, 19.79], [6.368, 1.677, 18.024], [9.693, 10.185, 17.767], [6.815, 9.123, 16.432], [6.475, 8.537, 17.777], [4.985, 1.299, 16.966], [0.218, 10.426, 19.409], [4.079, 1.792, 15.223], [6.541, 8.116, 15.239], [7.278, 2.832, 14.113], [2.96, 3.205, 20.02], [4.134, 3.035, 17.45], [5.173, 6.4, 13.663], [3.181, 2.864, 14.6], [1.393, 8.066, 18.091], [6.284, 1.522, 13.813], [2.074, 2.233, 13.697], [0.091, 7.22, 18.001], [3.991, 3.855, 13.777], [8.002, 6.746, 19.954], [2.714, 6.752, 20.025]]}, "structure_after_r2SCAN": {"cell_angstrom": [10.5, 10.5, 31.0], "elements": "Si O Si O O O O O O Si O O Si O O O Si O O O Si O O O Si O O O O O Si O Si Si Si Si Si Si O O O O O Si Si O O O Si O O Si O Si Si O O Si O Si O O O O Si O O O O O Si O O Hf O O O O O O O O Hf Hf O Hf O O Hf O O O O O O O O O Hf Hf Hf Hf Hf Hf Hf O Hf O O O O O Hf Hf Hf Hf O O O Hf O O O Hf O O O Hf O O O O O Hf Hf O O O O Hf O Hf O O O O Mo O O P O O O O O Mo P O Mo O O O Mo O O O P O O O P O O O", "tags": "001010011000010001111111000001010000111000110110110101100110010001101110211221221112112121212112221212111221111211212211222211222212122112121221111111111111111111111111111111", "positions_angstrom": [[4.132, 8.754, 6.171], [2.688, 8.373, 5.47], [9.981, 9.79, 11.774], [7.721, 10.191, 6.533], [8.889, 8.836, 12.487], [3.812, 10.216, 6.779], [1.936, 1.716, 6.29], [4.375, 2.356, 10.515], [3.23, 7.707, 10.374], [5.612, 3.394, 6.883], [0.353, 2.418, 8.38], [10.269, 0.332, 6.886], [8.254, 7.881, 8.707], [9.41, 2.956, 10.536], [8.756, 3.938, 8.142], [3.432, 5.638, 8.59], [9.342, 2.672, 8.973], [2.048, 1.239, 10.97], [6.778, 4.586, 17.76], [6.948, 2.263, 10.695], [2.951, 7.087, 11.901], [3.531, 5.609, 11.798], [5.706, 9.092, 12.729], [1.153, 6.296, 9.9], [0.407, 1.832, 6.841], [3.043, 1.366, 8.559], [9.001, 9.326, 8.69], [4.945, 4.82, 6.46], [0.233, 7.231, 5.791], [0.227, 8.697, 10.794], [9.237, 6.753, 6.23], [1.416, 6.956, 12.374], [8.638, 3.799, 6.515], [2.546, 6.866, 9.215], [3.883, 5.871, 7.035], [1.753, 7.31, 6.317], [0.431, 7.066, 11.119], [4.821, 4.976, 12.604], [4.206, 10.26, 10.689], [9.83, 2.774, 6.014], [2.514, 5.866, 6.139], [5.71, 3.415, 8.488], [6.201, 4.236, 13.487], [1.94, 0.889, 12.547], [7.04, 8.724, 6.314], [5.595, 4.476, 11.159], [0.592, 0.015, 12.731], [8.46, 1.379, 8.495], [5.687, 3.204, 10.146], [9.042, 0.477, 11.156], [4.424, 7.41, 7.06], [8.346, 7.473, 11.762], [5.634, 8.903, 5.509], [6.016, 7.668, 13.543], [8.418, 1.956, 11.321], [9.16, 6.843, 7.852], [8.917, 5.226, 5.802], [3.434, 1.124, 10.12], [7.803, 7.61, 10.229], [3.354, 1.25, 6.991], [6.888, 8.104, 7.835], [9.541, 6.403, 11.571], [7.098, 3.296, 6.218], [4.581, 2.198, 6.479], [8.854, 0.055, 7.645], [3.353, 0.269, 13.024], [3.419, 8.358, 12.73], [1.863, 7.658, 7.936], [7.264, 6.965, 12.799], [1.835, 4.669, 17.707], [4.245, 9.655, 12.231], [8.114, 7.74, 5.567], [8.796, 1.469, 25.147], [6.342, 1.394, 19.962], [4.958, 5.048, 21.373], [5.987, 1.467, 25.197], [8.797, 4.971, 25.145], [0.054, 3.252, 19.597], [1.057, 3.218, 23.386], [3.552, 8.468, 25.148], [4.972, 8.448, 21.281], [-0.26, 1.386, 21.211], [1.316, 8.532, 19.723], [10.091, 10.216, 24.774], [7.695, 4.871, 21.421], [3.911, 3.234, 21.153], [3.547, 1.474, 25.143], [3.538, 0.35, 17.513], [7.424, 1.468, 23.674], [7.71, 1.464, 21.513], [3.588, 6.717, 23.188], [2.428, 1.476, 21.524], [8.803, 8.47, 25.148], [7.844, 9.774, 16.145], [2.355, 10.24, 19.65], [3.544, 4.971, 25.149], [5.986, 4.967, 25.198], [3.582, 3.225, 23.188], [6.308, 5.098, 19.831], [4.841, 6.718, 24.774], [6.336, 8.456, 19.73], [2.176, 4.969, 23.672], [9.174, 3.228, 21.079], [9.02, 6.718, 21.009], [3.8, 6.744, 21.088], [6.307, 3.218, 23.385], [10.094, 6.718, 24.77], [9.364, 4.025, 17.162], [-0.299, 8.462, 20.934], [8.7, 1.418, 17.453], [-0.27, 5.081, 21.229], [8.833, 3.217, 23.191], [1.275, 4.919, 19.792], [1.249, 1.574, 19.778], [7.424, 4.968, 23.674], [3.806, 10.211, 21.114], [8.836, 10.217, 23.19], [0.738, 4.969, 25.195], [7.689, 8.52, 21.484], [9.027, 10.216, 21.016], [0.737, 1.467, 25.201], [5.993, 8.47, 25.2], [6.31, 10.217, 23.382], [4.836, 3.218, 24.772], [5.125, 6.709, 19.471], [5.198, 10.244, 19.608], [6.312, 6.72, 23.387], [4.844, 10.216, 24.772], [1.06, 10.219, 23.386], [3.587, 10.215, 23.191], [7.26, 2.732, 15.674], [8.837, 6.72, 23.188], [0.021, 10.258, 16.331], [2.179, 8.469, 23.674], [2.173, 1.469, 23.675], [4.959, 1.433, 21.445], [2.438, 4.948, 21.526], [1.063, 6.72, 23.38], [2.122, 3.605, 15.497], [10.087, 3.217, 24.774], [5.411, 3.222, 19.744], [7.429, 8.468, 23.675], [0.744, 8.467, 25.197], [2.45, 8.496, 21.538], [8.503, 2.417, 12.894], [7.942, 2.962, 19.401], [7.936, 3.262, 17.51], [1.455, 2.124, 17.539], [5.469, 10.318, 15.778], [2.246, 3.344, 17.14], [9.952, 6.479, 16.44], [-0.25, 6.44, 19.059], [9.098, 8.35, 17.95], [7.726, 10.226, 19.475], [6.01, 1.644, 17.777], [9.324, 10.226, 17.48], [6.445, 9.174, 16.217], [6.109, 8.585, 17.553], [4.62, 1.308, 16.724], [-0.146, 10.413, 19.109], [3.853, 1.875, 14.977], [6.302, 8.081, 15.099], [6.994, 2.721, 13.914], [2.565, 3.202, 19.689], [3.78, 3.034, 17.224], [5.031, 6.384, 13.508], [2.948, 2.934, 14.359], [1.027, 8.071, 17.753], [5.969, 1.47, 13.486], [1.867, 2.267, 13.462], [-0.282, 7.242, 17.65], [3.763, 3.916, 13.548], [7.613, 6.737, 19.628], [2.319, 6.749, 19.699]]}, "run_times": ["melt and quench of 2 cells with the learned potential PET-MAD, 64 runs (174 atoms): 2,265 to 5,448 s each on 4 vCPUs (AMD EPYC, Intel Xeon).", "r²SCAN relaxation, 127 runs (174 atoms): 117 to 1,138 s each on 16 vCPUs (AMD EPYC, Intel Xeon).", "HSE06 single point, 4 runs (174 atoms): 547 to 857 s each on 16 vCPUs (AMD EPYC)."]}